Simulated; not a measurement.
{"formula": "Y2Rh3PdIn2", "space_group": "P3m1", "property": "relaxed structure and formation energy", "method": {"name": "r²SCAN", "program": "dft", "known_error": "On alloys and other crystals with few anions or none in our tests, it missed measured formation enthalpies by 0.05 eV per atom and volumes by 1.5% on average. Its competing phases and elements may have used any of our builds. Put on one zero, their energies agreed within 0.13 meV per atom in nine of ten, but about one magnetic run in fifty ended in another state."}, "notes": ["A learned potential took the relaxation's first steps, and DFT finished it. No distortion of lower symmetry was looked for, except any that an order of spins or orbitals brings, so the crystal may be unstable against one.", "The hull is built from a list of measured and predicted phases of these elements, in the same method. Most of those were relaxed by a learned potential and then loosely by DFT, which in a few left the potential's cell as it was.", "In our tests the cohesive energies of 22 transition metals missed by 0.4 eV per atom on average, and a compound carries its elements' errors in proportion.", "The states at the Fermi level are averaged over about 0.1 eV.", "A label such as Y1 counts that element's sites, in the structure's order.", "Our list of phases has no other structure of this formula, so none was compared."], "values": {"formation_energy_eV_per_atom": -0.737, "energy_above_hull_meV_per_atom": 89, "cohesive_energy_eV_per_atom": 4.92, "band_gap_eV": 0.0, "states_at_fermi_level_per_eV_per_atom": 0.54, "unenhanced_sommerfeld_coefficient_mJ_per_K2_per_mol_of_atoms": 1.28, "density_g_per_cm3": 8.74, "volume_Å3_per_atom": 19.53, "magnetic_order": "none", "dimensions_of_bonding": 3, "is_polar": true, "nearest_neighbours_Å": {"Rh–In": 2.7, "Pd–In": 2.74, "Y–Rh": 2.92}, "neighbours": {"Y1": "5 Rh (1 at 2.94, 3 at 2.97 and 1 at 3.02 Å), 3 Pd at 3.01 Å and 6 In (3 at 3.38 and 3 at 3.50 Å)", "Y2": "7 Rh (1 at 2.92, 3 at 2.95 and 3 at 3.01 Å), 1 Pd at 3.02 Å and 6 In at 3.40 Å", "Rh1": "3 In at 2.72 Å, 4 Rh (1 at 2.89 and 3 at 3.02 Å) and 4 Y (1 at 2.94 and 3 at 2.95 Å)", "Rh2": "3 In at 2.70 Å, 1 Rh at 2.89 Å, 4 Y (3 at 3.01 and 1 at 3.02 Å) and 3 Pd at 3.02 Å", "Rh3": "3 In at 2.71 Å, 1 Pd at 2.91 Å, 4 Y (1 at 2.92 and 3 at 2.97 Å) and 3 Rh at 3.02 Å", "Pd": "3 In at 2.74 Å, 4 Rh (1 at 2.91 and 3 at 3.02 Å) and 4 Y (3 at 3.01 and 1 at 3.02 Å)", "In1": "6 Rh (3 at 2.71 and 3 at 2.72 Å) and 6 Y (3 at 3.38 and 3 at 3.40 Å)", "In2": "3 Rh at 2.70 Å, 3 Pd at 2.74 Å and 6 Y (3 at 3.40 and 3 at 3.50 Å)"}, "lowest_mixture_of_other_formulas": [{"formula": "YRh2In", "space_group": "Fm-3m", "share_of_atoms": 0.75, "formation_energy_eV_per_atom": -0.81, "structure_is_from": "the Materials Project"}, {"formula": "YPd2In", "space_group": "P6_3/mmc", "share_of_atoms": 0.25, "formation_energy_eV_per_atom": -0.876, "structure_is_by_analogy": true}], "energy_above_that_mixture_meV_per_atom": 89}, "structure": {"cell": {"a": 4.516, "c": 8.849}, "sites": [["Y", "1a", 0, 0, 0], ["Y", "1b", "1/3", "2/3", 0.4895], ["Rh", "1a", 0, 0, 0.3327], ["Rh", "1a", 0, 0, 0.6592], ["Rh", "1b", "1/3", "2/3", 0.1598], ["Pd", "1b", "1/3", "2/3", 0.8307], ["In", "1c", "2/3", "1/3", 0.2433], ["In", "1c", "2/3", "1/3", 0.7368]], "relaxed_in": "r²SCAN", "before_relaxation": {"source": "a calculated one from the Open Quantum Materials Database", "space_group": "P3m1", "cell": {"a": 4.569, "c": 8.883}, "sites": [["Y", "1a", 0, 0, 0], ["Y", "1b", "1/3", "2/3", 0.4888], ["Rh", "1a", 0, 0, 0.3328], ["Rh", "1a", 0, 0, 0.6572], ["Rh", "1b", "1/3", "2/3", 0.1586], ["Pd", "1b", "1/3", "2/3", 0.8306], ["In", "1c", "2/3", "1/3", 0.2429], ["In", "1c", "2/3", "1/3", 0.7374]]}}, "notes_on_the_results": {"notes": ["The formation energy is relative to hcp Y (ferromagnetic in r²SCAN, unlike the real metal; the moments lower that metal by about 40 meV per Y atom), fcc Rh, fcc Pd (ferromagnetic in r²SCAN, unlike the real metal; the moments lower that metal by about 10 meV per Pd atom) and tetragonal In.", "No lower state came from starting with parallel or opposed spins."]}, "run_times": {"relaxation_and_ground_state": ["The learned potential PET-MAD, first guess at the structure, which DFT may not use (8 atoms): 12 s on 4 vCPUs (AMD EPYC).", "r²SCAN single point, 10 runs (8 atoms): from 9 s (256 k-points, light settings) to 23 s (243 k-points, spin-polarised, light settings) on 4 vCPUs, summing to 2.3 min.", "r²SCAN single point, 2 runs (16 atoms, 128 k-points, spin-polarised, light settings): 9 to 21 s each on 16 vCPUs (AMD EPYC).", "r²SCAN relaxation (8 atoms, 320 k-points, 5 steps): 12 s on 16 vCPUs (AMD EPYC).", "r²SCAN single point with band energies (8 atoms, 375 k-points, bands at 208 k-points): 13 s on 16 vCPUs (Intel Xeon).", "Together these used 25 vCPU-minutes."]}}